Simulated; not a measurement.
{"material": "amorphous SiO₂/largely crystalline HfO₂ with an oxide layer of 50% B and 50% Ba, at 10.9×10¹⁴ cations/cm²", "family": "thinner and thicker dipole layers between amorphous silica and largely crystalline hafnia", "design": {"dopant": "B", "codopant": "Ba", "share": 50, "cations": 12}, "added_cations_1e14_per_cm2": {"B": 5.44, "Ba": 5.44}, "method": "Learned potentials made this structure. NEP89 quenched the two films, and PET-MAD relaxed them, and then, with every mass set to 25 u, melted the middle of the stack at 5000 K, held it at 3200 K for 4.5 ps, cooled it to 1400 K in 9 ps and then to 100 K, and relaxed it. r²SCAN at 500 eV (PAW, Γ point, dipole correction) then relaxed it for up to 12 steps, towards 0.12 eV/Å. Atoms tagged 0 stayed where the potentials put them, and those tagged 2 moved as one body. The undoped stacks' and crystalline oxides' values were calculated beforehand in the DFT code, with the same PAW files. A threshold shift is the vacuum step of a blank, which is the same stack with a layer of HfO₂, less this stack's. The blank's layer has as many cations as this one. What HSE06 adds to the blank is taken from a blank with eight. No cell was tested for whether bonds still join the silica to the hafnia.", "check_against_measurements": "At this dose the method failed its check. With La, Al and Y, mean shifts from the blank were 0.37 V off, where predicting no shift gives 0.29, though the three came out in the measured order. From the stack with no layer, which wasn't the check's zero, they were 0.20 V off. The measured values were interpolated or scaled from other doses, and the other elements and quantities are unchecked at this one. No measured shift was compared for B. No measured shift was compared for Ba.", "limits": "There is no silicon channel, gate metal or fixed charge, and the layer was put at the interface by hand. The potentials have no explicit long-range electrostatics. PET-MAD's energies favour large dipoles more than r²SCAN's do, so it probably exaggerates differences between layers. The slab's free faces can set its gap. The melt's height is fixed by an assumed volume for each oxide, which the added thickness mostly repeats.", "note": "This is one small glass. Its step scatters from glass to glass by 0.6 to 1.2 V, depending on the layer, so only the mean of many is a prediction. A state's shares are as the DFT code divides it among the atoms, and another division would give other shares.", "zero_of_the_shifts": "The blank only adds HfO₂ to HfO₂, which should shift nothing, yet its vacuum step lies 0.41 ± 0.05 V from that of the stack with no layer, for an unknown cause. So the zero of these shifts is unsure by about that much, and those from the blank were mostly more negative than the measured ones.", "threshold_shift_of_all_cells_V": {"mean": -1.171, "standard_error": 0.091, "cells": 126, "mean_from_the_stack_with_no_layer": -0.758}, "r2SCAN": {"vacuum_step_hafnia_less_silica_eV": -0.815, "slab_gap_eV": 4.27, "highest_filled_state_shares": {"O": 0.94, "Si": 0.01, "Hf": 0.03, "B": 0.0, "Ba": 0.03}, "lowest_empty_state_shares": {"O": 0.4, "Si": 0.0, "Hf": 0.6, "B": 0.0, "Ba": 0.0}, "threshold_shift_V": -0.995, "largest_force_left_eV_per_angstrom": 0.321, "dopants": {"B": {"effective_coordination_number": 2.97, "oxygen_bond_angstrom": 1.368, "share_of_its_oxygens_on_Si": 0.53, "share_of_its_oxygens_on_Hf": 0.29}, "Ba": {"effective_coordination_number": 5.57, "oxygen_bond_angstrom": 2.737, "share_of_its_oxygens_on_Si": 0.57, "share_of_its_oxygens_on_Hf": 0.36}}, "Si_O_Si_bridges": 40, "oxygens_on_one_Si": 16, "O_O_bonds": 0}, "structure_from_the_learned_potentials": {"cell_angstrom": [10.5, 10.5, 31.0], "elements": "O Si Si Si O O O Si O O O Si Si O Si O Si Si Si O Si O O Si O O O Si Si O O O O O Si O O Si O O Si O O O O Si O O Si O O O O Si O Si O O O Si Si O O Si O O O O O O O O Hf O O Hf O O O O Hf O O Hf Hf O Hf O O O Hf O Hf O O O O O Hf O Hf O O O Hf O O Hf O O Hf Hf O O Hf O O O O Hf Hf O O O O Hf O Hf O O Hf O O O Hf O O O Hf O Hf O O Hf O B O O O O Ba O B Ba Ba Ba B O O O Ba O B O Ba O O B O B O", "tags": "111000111110010001101110010110011100010110000011001010110000011100100001212122111212211222111112212121112212111121222211221111222212112222221121111111111111111111111111111", "positions_angstrom": [[2.646, 3.98, 12.489], [3.845, 4.593, 11.581], [6.718, 6.95, 9.389], [1.159, 3.825, 6.243], [6.919, 7.622, 6.259], [6.469, 1.469, 6.48], [9.961, 4.396, 10.238], [2.792, 3.515, 14.075], [7.025, 0.401, 15.295], [7.173, 0.56, 11.293], [3.662, 8.737, 11.324], [8.874, 3.632, 6.569], [10.361, 4.846, 8.744], [8.324, 4.652, 12.28], [3.841, 4.795, 6.047], [1.033, 4.197, 7.83], [7.846, 0.888, 7.158], [8.169, 1.255, 10.195], [3.417, 10.081, 10.448], [4.77, 3.497, 5.648], [8.372, 4.418, 10.688], [2.077, 2.142, 14.472], [8.913, 4.807, 14.875], [8.081, 8.376, 7.143], [1.217, 0.791, 8.48], [7.186, 6.59, 13.763], [1.856, 8.238, 7.661], [7.788, 5.08, 13.791], [0.497, 10.493, 9.689], [8.982, 2.022, 6.862], [10.392, 9.069, 9.113], [5.94, 2.229, 12.807], [5.93, 7.543, 10.672], [7.546, 5.628, 9.919], [2.26, 1.358, 7.377], [3.602, 4.779, 7.646], [3.718, 9.927, 8.87], [5.792, 10.016, 14.834], [2.317, 4.683, 5.455], [9.926, 0.188, 15.268], [5.738, 0.838, 12.074], [7.567, 8.204, 8.702], [1.594, 2.268, 6.228], [10.159, 4.002, 5.617], [4.715, 6.122, 5.725], [6.066, 3.047, 6.531], [3.649, 6.177, 11.239], [7.939, 2.864, 10.362], [0.318, 7.854, 8.136], [0.245, 6.421, 8.91], [1.802, 10.35, 10.718], [8.157, 9.908, 6.602], [2.285, 4.851, 14.972], [4.162, 3.597, 8.589], [9.751, 7.885, 16.463], [4.6, 7.427, 11.582], [7.372, 3.883, 6.007], [3.384, 2.216, 8.19], [7.768, 0.681, 8.743], [3.17, 9.232, 7.494], [5.41, 7.195, 6.735], [3.938, 3.856, 10.137], [9.755, 0.808, 10.398], [0.848, 7.869, 16.644], [5.585, 6.609, 8.25], [2.811, 0.039, 6.601], [4.416, 0.708, 11.08], [9.612, 7.793, 7.016], [8.996, 4.578, 7.891], [4.389, 8.449, 6.803], [5.712, 3.369, 8.103], [5.02, 7.43, 13.144], [4.29, 0.031, 25.117], [10.264, 4.43, 18.51], [5.762, 0.032, 23.732], [3.379, 0.01, 21.402], [2.997, 8.788, 25.489], [8.282, 7.03, 23.537], [4.467, 8.791, 21.615], [7.217, 8.798, 21.763], [0.756, 1.596, 20.099], [8.285, 3.531, 23.538], [4.385, 3.33, 14.357], [4.29, 3.531, 25.119], [6.874, 5.284, 24.023], [2.028, 6.93, 19.937], [0.711, 5.389, 20.126], [5.757, 7.032, 23.729], [0.191, 1.781, 25.54], [0.19, 8.782, 25.542], [5.905, 1.703, 20.108], [9.64, 1.956, 21.269], [8.362, 3.524, 21.498], [7.141, 1.742, 21.893], [1.875, 5.267, 21.899], [3.036, 0.032, 23.531], [5.438, 8.78, 25.545], [1.934, 8.791, 21.804], [9.542, 3.531, 25.12], [7.277, 6.911, 19.888], [1.623, 5.286, 24.018], [1.908, 1.756, 21.878], [1.748, 3.523, 19.998], [4.518, 3.707, 19.675], [1.627, 1.783, 24.016], [0.506, 7.034, 23.727], [9.724, 8.762, 21.618], [6.877, 1.781, 24.025], [4.43, 1.855, 21.517], [6.226, 8.686, 18.06], [5.958, 8.786, 19.986], [8.6, 7.047, 21.384], [5.762, 3.532, 23.732], [7.141, 5.305, 21.914], [1.626, 8.784, 24.015], [0.511, 0.033, 23.726], [0.188, 5.283, 25.542], [5.435, 5.283, 25.545], [5.486, 10.191, 13.196], [3.208, 3.562, 21.422], [9.54, 7.032, 25.119], [8.288, 0.025, 23.539], [4.717, 7.06, 19.804], [9.985, 7.058, 19.791], [4.421, 5.276, 21.651], [8.596, 10.488, 21.38], [3.034, 3.534, 23.535], [9.545, 0.029, 25.118], [8.248, 5.284, 25.493], [8.251, 1.784, 25.494], [0.742, 8.728, 20.051], [2.994, 5.288, 25.488], [1.444, 3.839, 16.893], [7.108, 3.54, 19.976], [6.875, 8.782, 24.022], [3.03, 7.041, 23.533], [0.509, 3.534, 23.727], [2.998, 1.784, 25.488], [4.287, 7.033, 25.118], [5.438, 1.781, 25.545], [3.361, 7.071, 21.433], [4.751, 0.022, 19.795], [8.248, 8.781, 25.495], [5.882, 5.395, 20.205], [10.0, 10.424, 19.79], [6.16, 7.459, 13.916], [2.064, 0.068, 19.854], [5.486, 2.365, 18.062], [1.349, 6.22, 16.762], [7.287, 0.148, 19.847], [2.41, 10.044, 13.7], [6.214, 8.378, 14.935], [5.498, 3.526, 13.45], [4.135, 7.736, 17.003], [3.117, 1.498, 16.899], [8.374, 5.887, 17.201], [0.525, 3.482, 17.875], [9.65, 5.114, 21.384], [5.229, 4.463, 12.369], [6.642, 3.995, 14.202], [8.416, 9.992, 17.379], [5.745, 4.865, 18.067], [10.057, 9.824, 14.344], [0.459, 2.144, 18.15], [8.519, 2.088, 14.073], [1.874, 8.519, 15.592], [4.384, 10.162, 15.6], [5.262, 3.652, 18.442], [10.34, 9.24, 13.278], [1.654, 5.023, 16.172], [1.19, 8.604, 18.071]]}, "structure_after_r2SCAN": {"cell_angstrom": [10.5, 10.5, 31.0], "elements": "O Si Si Si O O O Si O O O Si Si O Si O Si Si Si O Si O O Si O O O Si Si O O O O O Si O O Si O O Si O O O O Si O O Si O O O O Si O Si O O O Si Si O O Si O O O O O O O O Hf O O Hf O O O O Hf O O Hf Hf O Hf O O O Hf O Hf O O O O O Hf O Hf O O O Hf O O Hf O O Hf Hf O O Hf O O O O Hf Hf O O O O Hf O Hf O O Hf O O O Hf O O O Hf O Hf O O Hf O B O O O O Ba O B Ba Ba Ba B O O O Ba O B O Ba O O B O B O", "tags": "111000111110010001101110010110011100010110000011001010110000011100100001212122111212211222111112212121112212111121222211221111222212112222221121111111111111111111111111111", "positions_angstrom": [[2.64, 3.882, 12.336], [3.845, 4.623, 11.554], [6.723, 6.947, 9.384], [1.159, 3.825, 6.243], [6.919, 7.622, 6.259], [6.469, 1.469, 6.48], [9.964, 4.399, 10.238], [2.741, 3.344, 13.886], [6.929, 0.546, 15.266], [7.2, 0.567, 11.288], [3.704, 8.769, 11.327], [8.874, 3.632, 6.569], [10.361, 4.846, 8.744], [8.275, 4.585, 12.264], [3.841, 4.795, 6.047], [1.033, 4.197, 7.83], [7.846, 0.888, 7.158], [8.188, 1.254, 10.183], [3.429, 10.104, 10.444], [4.77, 3.497, 5.648], [8.371, 4.41, 10.67], [2.098, 1.936, 14.238], [8.928, 4.697, 14.824], [8.081, 8.376, 7.143], [1.217, 0.791, 8.48], [7.242, 6.562, 13.722], [1.856, 8.238, 7.661], [7.781, 5.037, 13.785], [0.51, 10.485, 9.696], [8.982, 2.022, 6.862], [10.392, 9.069, 9.113], [5.968, 2.288, 12.705], [5.938, 7.532, 10.667], [7.554, 5.628, 9.907], [2.26, 1.358, 7.377], [3.602, 4.779, 7.646], [3.718, 9.927, 8.87], [5.836, 10.024, 14.742], [2.317, 4.683, 5.455], [9.633, -0.257, 14.442], [5.744, 0.878, 12.015], [7.567, 8.204, 8.702], [1.594, 2.268, 6.228], [10.159, 4.002, 5.617], [4.715, 6.122, 5.725], [6.066, 3.047, 6.531], [3.634, 6.214, 11.275], [7.951, 2.862, 10.307], [0.318, 7.854, 8.136], [0.245, 6.421, 8.91], [1.818, 10.358, 10.713], [8.157, 9.908, 6.602], [2.171, 4.652, 14.752], [4.162, 3.597, 8.589], [10.068, 7.81, 16.454], [4.621, 7.447, 11.594], [7.372, 3.883, 6.007], [3.384, 2.216, 8.19], [7.768, 0.681, 8.743], [3.17, 9.232, 7.494], [5.41, 7.195, 6.735], [4.006, 3.905, 10.121], [9.77, 0.812, 10.396], [1.143, 7.544, 16.528], [5.585, 6.609, 8.25], [2.811, 0.039, 6.601], [4.438, 0.75, 11.016], [9.612, 7.793, 7.016], [8.996, 4.578, 7.891], [4.389, 8.449, 6.803], [5.712, 3.369, 8.103], [5.088, 7.465, 13.142], [5.022, -0.498, 24.993], [10.769, 3.836, 18.575], [6.495, -0.496, 23.608], [4.074, -0.52, 21.282], [3.73, 8.26, 25.366], [9.015, 6.502, 23.414], [5.17, 8.258, 21.501], [7.93, 8.276, 21.655], [1.471, 1.056, 19.941], [9.018, 3.003, 23.415], [4.346, 3.224, 14.276], [5.023, 3.003, 24.996], [7.607, 4.756, 23.9], [2.716, 6.414, 19.777], [1.395, 4.865, 20.038], [6.49, 6.504, 23.606], [0.924, 1.253, 25.416], [0.923, 8.254, 25.419], [6.622, 1.16, 20.038], [10.374, 1.452, 21.129], [9.111, 3.011, 21.381], [7.884, 1.2, 21.777], [2.59, 4.756, 21.766], [3.769, -0.496, 23.408], [6.17, 8.252, 25.421], [2.636, 8.251, 21.685], [10.274, 3.003, 24.996], [7.956, 6.408, 19.783], [2.356, 4.758, 23.894], [2.62, 1.23, 21.729], [2.472, 3.018, 19.845], [5.243, 3.139, 19.53], [2.36, 1.255, 23.893], [1.239, 6.506, 23.603], [10.429, 8.248, 21.508], [7.61, 1.253, 23.901], [5.145, 1.331, 21.432], [6.816, 8.207, 17.943], [6.654, 8.25, 19.899], [9.298, 6.532, 21.281], [6.494, 3.004, 23.609], [7.857, 4.798, 21.791], [2.359, 8.256, 23.892], [1.244, -0.495, 23.603], [0.921, 4.755, 25.419], [6.168, 4.754, 25.422], [5.465, 10.249, 13.143], [3.924, 3.023, 21.287], [10.272, 6.504, 24.996], [9.021, -0.503, 23.416], [5.401, 6.53, 19.706], [10.663, 6.526, 19.694], [5.118, 4.728, 21.528], [9.307, 9.984, 21.252], [3.767, 3.006, 23.412], [10.277, -0.499, 24.995], [8.981, 4.756, 25.37], [8.984, 1.256, 25.371], [1.393, 8.219, 19.947], [3.727, 4.759, 25.365], [1.757, 3.517, 16.725], [7.802, 3.008, 19.921], [7.608, 8.254, 23.899], [3.763, 6.513, 23.41], [1.242, 3.006, 23.604], [3.731, 1.256, 25.365], [5.02, 6.505, 24.994], [6.171, 1.253, 25.422], [4.041, 6.541, 21.301], [5.444, -0.504, 19.703], [8.981, 8.253, 25.372], [6.575, 4.875, 20.109], [10.698, 9.922, 19.684], [6.266, 7.484, 13.861], [2.758, -0.495, 19.734], [6.372, 1.819, 17.981], [1.287, 5.837, 16.665], [7.98, -0.391, 19.728], [2.394, 9.808, 13.73], [6.432, 8.464, 14.805], [5.494, 3.528, 13.405], [4.338, 7.834, 17.153], [3.93, 1.792, 16.57], [8.935, 5.663, 17.273], [1.021, 3.0, 17.8], [10.374, 4.618, 21.333], [5.194, 4.519, 12.397], [6.595, 3.995, 14.212], [8.582, 9.785, 17.028], [6.552, 4.318, 17.999], [9.962, 9.422, 13.526], [1.153, 1.657, 18.003], [8.534, 2.077, 14.008], [2.163, 8.022, 15.399], [4.449, 10.031, 15.568], [6.113, 3.098, 18.373], [10.515, 8.778, 12.615], [1.713, 4.723, 16.02], [1.77, 8.116, 17.936]]}, "run_times": ["melt and quench of 2 cells with the learned potential PET-MAD, 64 runs (171 atoms): 2,115 to 7,243 s each on 4 vCPUs (AMD EPYC, Intel Xeon).", "r²SCAN relaxation, 126 runs (171 atoms): 145 to 894 s each on 16 vCPUs (AMD EPYC, Intel Xeon).", "HSE06 single point, 4 runs (171 atoms): 556 to 896 s each on 16 vCPUs (AMD EPYC, Intel Xeon)."]}